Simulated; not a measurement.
{"formula": "CaY2Co", "space_group": "P4/mmm", "property": "magnetic ground state among collinear orders", "method": {"name": "r²SCAN", "program": "dft", "known_error": "On metals of V to Ni other than oxides and halides in our tests, it told rightly whether a magnet has a net moment or is an antiferromagnet in 82 of 96, made strong magnets' net moments 14% too large on average, and gave moments to 13 of 22 that have no magnetic order. Its competing phases and elements may have used any of our builds. Put on one zero, their energies agreed within 0.13 meV per atom in nine of ten, but about one magnetic run in fifty ended in another state."}, "notes": ["The moments are spins alone, and a site's is that within a sphere whose radius is about 0.4 of its atom's shortest bond.", "r²SCAN puts the magnetic metals Cr, Fe and Co too low in energy beside many of their compounds, so one that has been made can seem unstable, most of all where that element is among its competing phases.", "Plain r²SCAN's moments in the antiferromagnetic metals that we tested were about right where the measured ones are large, but 1 to 2 μB too high where those are about 2 μB or less. Plain r²SCAN also gives moments, small or large, to many metals that have no magnetic order."], "caution": "Some of these results are doubtful; see the notes after them.", "structure": {"cell": {"a": 3.475, "c": 9.352}, "sites": [["Ca", "1a", 0, 0, 0], ["Y", "2h", 0.5, 0.5, 0.3278], ["Co", "1b", 0, 0, 0.5]], "relaxed_in": "r²SCAN", "starting_structure": "a calculated one from the Alexandria database"}, "values": {"magnetic_order": "antiferromagnetic", "kind_of_order_is_decided_in_this_method": true, "net_moment_μB_per_formula_unit": 0.0, "site_moments_μB": {"Ca": [0.03, -0.03, 0.0], "Y": [0.19, -0.19, 0.14, -0.14], "Co": [1.52, -1.52]}, "list_of_orders": [{"order": "the ground state's order (spins opposed in none of the Co–Co pairs at 3.49 Å, none at 4.94 Å and half at 9.29 Å)", "energy_meV_per_magnetic_atom": -8.4}, {"order": "parallel spins", "energy_meV_per_magnetic_atom": 0}, {"order": "spins opposed in none of the Co–Co pairs at 3.49 Å, none at 4.94 Å and all at 9.29 Å", "energy_meV_per_magnetic_atom": 16.2}, {"order": "spins opposed in half of the Co–Co pairs at 3.49 Å, all at 4.94 Å and all at 9.29 Å", "energy_meV_per_magnetic_atom": 139}, {"order": "spins opposed in all of the Co–Co pairs at 3.49 Å, none at 4.94 Å and all at 9.29 Å", "energy_meV_per_magnetic_atom": 232}]}, "ground_state": {"method": "r²SCAN", "program": "dft", "energy_above_hull_meV_per_atom": 15}, "notes_on_the_results": {"notes": ["By their coarse meshes of k-points, the list's energies can be several meV off.", "Spins are parallel out to 7.77 Å, and opposed in half of the Co–Co pairs at 9.35 Å and in none at 9.83 Å. The spins form (001) layers 9.4 Å apart, two up and two down.", "This is the lowest state found from nine collinear starts. The list's distances and energies, per Co, are from rougher runs with fewer k-points, on the structure relaxed from parallel spins. With the two compared states relaxed and with the full k-points, this state lies 10.8 meV per Co below parallel spins. The list leaves out further states, from +139 up."]}}